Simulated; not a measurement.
{"formula": "CaSc5Ag6", "space_group": "Immm", "property": "orbital make-up of the electronic states", "method": {"name": "r²SCAN, with Löwdin's projections of the states", "program": "our DFT code", "known_error": "In our tests on 61 crystals, our DFT code and VASP agreed within 0.05 eV on a centre and 1 point on a share nine times in ten, but another choice of orbitals often changes a share by 10 to 60% of itself, and typically moves a centre by 0.1 eV, or by 0.3 for an early metal's d and 0.7 for a metal's p."}, "notes": ["Our DFT code projects the states on free atoms' orbitals, made orthogonal by Löwdin's method, and our own script averages over energy, so counts and shares are approximate.", "A shell's centre is the mean energy of the middle 80% of its filled states, over all its element's atoms, and its marks are the means around their 10% and 90% points. Its count includes its share of the bonds, so a formally empty shell has one too.", "Energies are from the Fermi level, and states are counted down to −12 eV, or −17 for Sc 3d. A shell may have gaps between its marks, so its centre is a mean and needn't be a level. Weight in a distant band can pull a mark far out, and the centre too.", "Densities of states are of both spins, and are converged to about 5%, except beside narrow peaks and in dips. Those at the Fermi level are averaged over about 0.1 eV, so beside a steep edge they take in its tail.", "The rest of the states lies in shells that aren't named, such as most elements' outer s, or in no orbital, as between the atoms. Most metals' empty p shells aren't projected on, so their neighbours' counts and shares take in part of that weight.", "The empty d shell of Ca is projected on for the shares, and not for the counts.", "The d shells of Ca and Sc are wide enough to take in part of the neighbours' states, so their weight in the filled states and at the Fermi level can be too high."], "structure": {"cell": {"a": 4.878, "b": 6.925, "c": 14.634}, "sites": [["Ca", "2a", 0, 0, 0], ["Sc", "2d", 0.5, 0, 0.5], ["Sc", "4i", 0, 0, 0.3311], ["Sc", "4j", 0.5, 0, 0.164], ["Ag", "4h", 0, 0.2277, 0.5], ["Ag", "8l", 0, 0.2633, 0.1735]], "relaxed_in": "r²SCAN", "starting_structure": "a calculated one from the Alexandria database"}, "values": {"filled_shells": {"Sc 3d": {"electrons_per_atom": 1.9, "centre_eV": -1.68, "lower_mark_eV": -5.4, "upper_mark_eV": -0.2}, "Ag 4d": {"electrons_per_atom": 9.8, "centre_eV": -5.31, "lower_mark_eV": -5.8, "upper_mark_eV": -4.7}}, "states_at_the_fermi_level_per_eV_per_atom": 0.73, "mean_states_per_eV_per_atom_in_ranges_from_the_fermi_level": {"−1.5 to 0 eV": 0.55, "−0.3 to 0 eV": 0.69, "0 to 0.3 eV": 0.75, "0 to 1.5 eV": 1.08}, "shares_at_the_fermi_level_percent": {"Sc 3d": 59, "Ca 3d": 6, "Ag 4d": 4, "the rest": 31}, "states_at_the_fermi_level_per_eV_per_atom_of_its_element": {"Ca 3d": 0.5, "Sc 3d": 1.03, "Ag 4d": 0.063}}, "ground_state": {"method": "r²SCAN", "program": "our DFT code", "energy_above_hull_meV_per_atom": 24, "magnetic_order": "none"}, "notes_on_the_results": {"notes": ["Within 1.5 eV of the Fermi level the density of states, per eV and atom and averaged over about 0.1 eV, is highest (1.58) at +1.45 eV. Within 1.5 eV of the Fermi level it is lowest (0.24) at −1.40 eV."]}, "run_times": {"this_property": ["Our DFT code, r²SCAN single point with density of states, 2 runs (12 atoms, 8×8×8 k-mesh, 14×14×14 k-mesh for the density of states): 69 s each on 16 vCPUs (AMD EPYC).", "Of these, the runs added for the analysis of the shells (methods run: r²SCAN) used 18 vCPU-minutes.", "Of these, the runs added for the analysis of the Fermi level (methods run: r²SCAN) used 18 vCPU-minutes.", "A calculation may also rest on runs that weren't added for it."]}}